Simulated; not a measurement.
{"series": "Li in elemental metals, on the host's site", "what_changes": "the host", "about": "These values are gathered from the members' own records, and the series may have further members that aren't given here. A pair of members is compared in the methods that have both. The methods disagree on it if two put it in opposite orders, each by more than any stated margin, and it's otherwise too close to tell if one is within that margin. Signs are counted likewise. A percentage is null where the mean size is within the margin. Agreement between methods doesn't show that they're right.", "quantities": [{"quantity": "the solution energy from the guest's element, with the replaced atom going to its own pure element, in eV", "methods_and_checks": [{"for": ["Al", "Ti", "Cu", "Zr", "Nb", "Mo", "Ru", "Rh", "Ag", "Hf", "Ta", "β-Ta", "W", "β-W", "Re", "Os", "Ir", "Au"], "about": "Calculated in the DFT code at 0 K, at r²SCAN's structures, which began from a learned potential's search. The other methods are single points. These solution energies haven't been checked against measurements."}, {"for": ["V", "Co", "fcc Co", "Ni", "Pd", "Pt"], "about": "The other methods are single points. These solution energies haven't been checked against measurements."}], "members": [{"member": "Al", "r²SCAN": -0.25, "PBEsol": -0.35, "RPBE": -0.37, "optB86b-vdW": -0.45}, {"member": "Ti", "r²SCAN": 0.99, "PBEsol": 0.92, "RPBE": 0.85, "optB86b-vdW": 0.92}, {"member": "V"}, {"member": "Co"}, {"member": "fcc Co"}, {"member": "Ni"}, {"member": "Cu", "r²SCAN": -0.05, "PBEsol": -0.08, "RPBE": -0.18, "optB86b-vdW": -0.14}, {"member": "Zr", "r²SCAN": 0.77, "PBEsol": 0.68, "RPBE": 0.64, "optB86b-vdW": 0.69}, {"member": "Nb", "r²SCAN": 1.41, "PBEsol": 1.38, "RPBE": 1.27, "optB86b-vdW": 1.36}, {"member": "Mo", "r²SCAN": 1.27, "PBEsol": 1.14, "RPBE": 1.1, "optB86b-vdW": 1.11}, {"member": "Ru", "r²SCAN": 1.04, "PBEsol": 1.16, "RPBE": 0.96, "optB86b-vdW": 1.08}, {"member": "Rh", "r²SCAN": -0.17, "PBEsol": 0.03, "RPBE": -0.17, "optB86b-vdW": -0.06}, {"member": "Pd"}, {"member": "Ag", "r²SCAN": -0.45, "PBEsol": -0.55, "RPBE": -0.58, "optB86b-vdW": -0.53}, {"member": "Hf", "r²SCAN": 0.9, "PBEsol": 0.78, "RPBE": 0.74, "optB86b-vdW": 0.78}, {"member": "Ta", "r²SCAN": 1.69, "PBEsol": 1.69, "RPBE": 1.52, "optB86b-vdW": 1.66}, {"member": "β-Ta", "r²SCAN": 1.64, "PBEsol": 1.49, "RPBE": 1.5, "optB86b-vdW": 1.47}, {"member": "W", "r²SCAN": 1.57, "PBEsol": 1.42, "RPBE": 1.37, "optB86b-vdW": 1.35}, {"member": "β-W", "r²SCAN": 2.1, "PBEsol": 2.06, "RPBE": 1.93, "optB86b-vdW": 1.97}, {"member": "Re", "r²SCAN": 1.51, "PBEsol": 1.63, "RPBE": 1.46, "optB86b-vdW": 1.54}, {"member": "Os", "r²SCAN": 1.28, "PBEsol": 1.4, "RPBE": 1.22, "optB86b-vdW": 1.28}, {"member": "Ir", "r²SCAN": -0.45, "PBEsol": -0.31, "RPBE": -0.46, "optB86b-vdW": -0.38}, {"member": "Pt"}, {"member": "Au", "r²SCAN": -1.4, "PBEsol": -1.36, "RPBE": -1.41, "optB86b-vdW": -1.35}]}, {"quantity": "the migration barrier of the guest and a vacancy as a pair, along the easiest direction, in eV", "methods_and_checks": [{"for": ["Al", "Ti", "Cu", "Zr", "Nb", "Mo", "Ru", "Rh", "Ag", "Hf", "Ta", "W", "β-W", "Re", "Os", "Ir", "Au"], "about": "Calculated in the DFT code at 0 K, at r²SCAN's structures, which began from a learned potential's search. The other methods are single points. In metals, solutes' activation energies by vacancies were on average 6% off the measured ones, and their differences 74%. That misses our mark for the differences."}, {"for": ["V", "Co", "fcc Co", "Ni", "Pd", "Pt"], "about": "The other methods are single points. In metals, solutes' activation energies by vacancies were on average 6% off the measured ones, and their differences 74%. That misses our mark for the differences."}], "members": [{"member": "Al", "r²SCAN": 0.8, "PBEsol": 0.67, "RPBE": 0.65, "optB86b-vdW": 0.62}, {"member": "Ti", "note": "Its own record lists a doubt.", "r²SCAN": 0.55, "PBEsol": 0.49, "RPBE": 0.56, "optB86b-vdW": 0.49}, {"member": "V"}, {"member": "Co"}, {"member": "fcc Co"}, {"member": "Ni"}, {"member": "Cu", "r²SCAN": 0.77, "PBEsol": 0.79, "RPBE": 0.64, "optB86b-vdW": 0.7}, {"member": "Zr", "r²SCAN": 0.6, "PBEsol": 0.54, "RPBE": 0.56, "optB86b-vdW": 0.53}, {"member": "Nb", "r²SCAN": 0.61, "PBEsol": 0.62, "RPBE": 0.6, "optB86b-vdW": 0.61}, {"member": "Mo", "r²SCAN": 1.35, "PBEsol": 1.24, "RPBE": 1.19, "optB86b-vdW": 1.19}, {"member": "Ru", "r²SCAN": 1.94, "PBEsol": 2.01, "RPBE": 1.81, "optB86b-vdW": 1.88}, {"member": "Rh", "r²SCAN": 1.64, "PBEsol": 1.78, "RPBE": 1.52, "optB86b-vdW": 1.62}, {"member": "Pd"}, {"member": "Ag", "r²SCAN": 0.61, "PBEsol": 0.69, "RPBE": 0.54, "optB86b-vdW": 0.61}, {"member": "Hf", "r²SCAN": 0.95, "PBEsol": 0.83, "RPBE": 0.88, "optB86b-vdW": 0.84}, {"member": "Ta", "r²SCAN": 0.9, "PBEsol": 0.83, "RPBE": 0.8, "optB86b-vdW": 0.83}, {"member": "W", "r²SCAN": 1.87, "PBEsol": 1.74, "RPBE": 1.65, "optB86b-vdW": 1.71}, {"member": "β-W", "r²SCAN": 2.64, "PBEsol": 2.48, "RPBE": 2.48, "optB86b-vdW": 2.39}, {"member": "Re", "r²SCAN": 1.7, "PBEsol": 1.71, "RPBE": 1.61, "optB86b-vdW": 1.66}, {"member": "Os", "r²SCAN": 2.79, "PBEsol": 2.82, "RPBE": 2.63, "optB86b-vdW": 2.65}, {"member": "Ir", "r²SCAN": 2.4, "PBEsol": 2.48, "RPBE": 2.24, "optB86b-vdW": 2.3}, {"member": "Pt"}, {"member": "Au", "r²SCAN": 0.53, "PBEsol": 0.71, "RPBE": 0.49, "optB86b-vdW": 0.6}]}, {"quantity": "the activation energy with equilibrium vacancies, in eV", "methods_and_checks": [{"for": ["Al", "Ti", "Cu", "Zr", "Nb", "Mo", "Ru", "Rh", "Ag", "Hf", "Ta", "W", "β-W", "Re", "Os", "Ir", "Au"], "about": "Calculated in the DFT code at 0 K, at r²SCAN's structures, which began from a learned potential's search. The other methods are single points. In metals, solutes' activation energies by vacancies were on average 6% off the measured ones, and their differences 74%. That misses our mark for the differences."}, {"for": ["V", "Co", "fcc Co", "Ni", "Pd", "Pt"], "about": "The other methods are single points. In metals, solutes' activation energies by vacancies were on average 6% off the measured ones, and their differences 74%. That misses our mark for the differences."}], "members": [{"member": "Al", "r²SCAN": 1.53, "PBEsol": 1.4, "RPBE": 1.23, "optB86b-vdW": 1.18}, {"member": "Ti", "note": "Its own record lists a doubt.", "r²SCAN": 2.74, "PBEsol": 2.6, "RPBE": 2.54, "optB86b-vdW": 2.58}, {"member": "V"}, {"member": "Co"}, {"member": "fcc Co"}, {"member": "Ni"}, {"member": "Cu", "r²SCAN": 1.89, "PBEsol": 2.0, "RPBE": 1.57, "optB86b-vdW": 1.81}, {"member": "Zr", "r²SCAN": 2.83, "PBEsol": 2.66, "RPBE": 2.56, "optB86b-vdW": 2.65}, {"member": "Nb", "r²SCAN": 3.18, "PBEsol": 3.26, "RPBE": 3.0, "optB86b-vdW": 3.19}, {"member": "Mo", "r²SCAN": 4.42, "PBEsol": 4.25, "RPBE": 3.97, "optB86b-vdW": 4.11}, {"member": "Ru", "r²SCAN": 4.56, "PBEsol": 4.83, "RPBE": 4.25, "optB86b-vdW": 4.61}, {"member": "Rh", "r²SCAN": 3.48, "PBEsol": 3.94, "RPBE": 3.24, "optB86b-vdW": 3.65}, {"member": "Pd"}, {"member": "Ag", "r²SCAN": 1.45, "PBEsol": 1.68, "RPBE": 1.17, "optB86b-vdW": 1.56}, {"member": "Hf", "r²SCAN": 3.43, "PBEsol": 3.17, "RPBE": 3.1, "optB86b-vdW": 3.15}, {"member": "Ta", "r²SCAN": 3.79, "PBEsol": 3.85, "RPBE": 3.5, "optB86b-vdW": 3.76}, {"member": "W", "r²SCAN": 5.45, "PBEsol": 5.19, "RPBE": 4.9, "optB86b-vdW": 5.03}, {"member": "β-W", "r²SCAN": 6.22, "PBEsol": 6.04, "RPBE": 5.76, "optB86b-vdW": 5.85}, {"member": "Re", "r²SCAN": 4.78, "PBEsol": 5.05, "RPBE": 4.59, "optB86b-vdW": 4.85}, {"member": "Os", "r²SCAN": 5.84, "PBEsol": 6.07, "RPBE": 5.5, "optB86b-vdW": 5.76}, {"member": "Ir", "r²SCAN": 4.12, "PBEsol": 4.44, "RPBE": 3.8, "optB86b-vdW": 4.13}, {"member": "Pt"}, {"member": "Au", "r²SCAN": 0.98, "PBEsol": 1.39, "RPBE": 0.8, "optB86b-vdW": 1.23}]}, {"quantity": "the binding energy of the lowest pair of the guest and a vacancy, positive where they attract, in eV", "methods_and_checks": [{"for": ["Al", "Ti", "Cu", "Zr", "Nb", "Mo", "Ru", "Rh", "Ag", "Hf", "Ta", "W", "β-W", "Re", "Os", "Ir", "Au"], "about": "Calculated in the DFT code at 0 K, at r²SCAN's structures, which began from a learned potential's search. The other methods are single points. In metals, solutes' activation energies by vacancies were on average 6% off the measured ones, and their differences 74%. That misses our mark for the differences."}, {"for": ["V", "Co", "fcc Co", "Ni", "Pd", "Pt"], "about": "The other methods are single points. In metals, solutes' activation energies by vacancies were on average 6% off the measured ones, and their differences 74%. That misses our mark for the differences."}], "members": [{"member": "Al", "r²SCAN": 0.0, "PBEsol": -0.03, "RPBE": -0.04, "optB86b-vdW": -0.04}, {"member": "Ti", "note": "Its own record lists a doubt.", "r²SCAN": 0.15, "PBEsol": 0.1, "RPBE": 0.1, "optB86b-vdW": 0.1}, {"member": "V"}, {"member": "Co"}, {"member": "fcc Co"}, {"member": "Ni"}, {"member": "Cu", "r²SCAN": 0.04, "PBEsol": 0.04, "RPBE": 0.03, "optB86b-vdW": 0.03}, {"member": "Zr", "r²SCAN": 0.07, "PBEsol": 0.06, "RPBE": 0.06, "optB86b-vdW": 0.05}, {"member": "Nb", "r²SCAN": 0.21, "PBEsol": 0.23, "RPBE": 0.21, "optB86b-vdW": 0.22}, {"member": "Mo", "r²SCAN": 0.04, "PBEsol": -0.03, "RPBE": 0.01, "optB86b-vdW": -0.02}, {"member": "Ru", "r²SCAN": 0.2, "PBEsol": 0.22, "RPBE": 0.2, "optB86b-vdW": 0.21}, {"member": "Rh", "r²SCAN": 0.0, "PBEsol": 0.01, "RPBE": 0.04, "optB86b-vdW": 0.02}, {"member": "Pd"}, {"member": "Ag", "r²SCAN": 0.0, "PBEsol": 0.0, "RPBE": 0.0, "optB86b-vdW": 0.0}, {"member": "Hf", "r²SCAN": 0.04, "PBEsol": 0.02, "RPBE": 0.02, "optB86b-vdW": 0.01}, {"member": "Ta", "r²SCAN": 0.27, "PBEsol": 0.25, "RPBE": 0.25, "optB86b-vdW": 0.26}, {"member": "W", "r²SCAN": 0.03, "PBEsol": -0.03, "RPBE": -0.01, "optB86b-vdW": -0.05}, {"member": "β-W", "r²SCAN": 0.19, "PBEsol": 0.19, "RPBE": 0.18, "optB86b-vdW": 0.15}, {"member": "Re", "r²SCAN": 0.17, "PBEsol": 0.15, "RPBE": 0.15, "optB86b-vdW": 0.14}, {"member": "Os", "r²SCAN": 0.22, "PBEsol": 0.22, "RPBE": 0.2, "optB86b-vdW": 0.2}, {"member": "Ir", "r²SCAN": -0.06, "PBEsol": -0.12, "RPBE": -0.08, "optB86b-vdW": -0.08}, {"member": "Pt"}, {"member": "Au", "r²SCAN": -0.02, "PBEsol": -0.02, "RPBE": -0.03, "optB86b-vdW": -0.01}]}]}